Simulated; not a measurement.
{"formula": "Ca4LaO(BO3)3", "space_group": "Cm", "property": "relaxed structure and ground state", "method": {"name": "vdW-DF2", "program": "VASP 6.6.1", "in_general": "The crystal is relaxed with density functional theory in VASP, a plane-wave PAW code, using vdW-DF2, a nonlocal van der Waals functional, with spin. DFT starts from a learned potential's guess (PET-MAD or PET-OMat) where that lies near the starting structure, and from the starting structure too where the guess goes far. A few collinear magnetic orders are tried wherever a moment survives, and the relaxation keeps the starting symmetry unless such an order lowers it. All this is at 0 K, for perfectly ordered crystals, without zero-point energy, spin–orbit coupling or a Hubbard U. VASP gives the energies, forces and stresses, and our own optimiser moves the atoms and the cell, with the stress corrected for the finite cutoff."}, "values": {"volume_Å3_per_atom": 13.61, "density_g_per_cm3": 3.33, "formation_energy_eV_per_atom": -3.322, "band_gap_eV": 4.16, "least_direct_gap_eV": 4.16, "magnetic_order": "none"}, "structure": {"cell": {"a": 8.279, "b": 16.401, "c": 3.678, "beta": 101.28}, "sites": [["Ca", "4b", 0, 0.1145, 0], ["Ca", "4b", 0.1286, 0.3191, 0.3357], ["La", "2a", 0.3551, 0, 0.6671], ["B", "2a", 0.7416, 0, 0.3757], ["B", "4b", 0.3112, 0.1969, 0.7544], ["O", "2a", 0.1727, 0, 0.082], ["O", "2a", 0.5696, 0, 0.2781], ["O", "4b", 0.159, 0.1703, 0.5577], ["O", "4b", 0.3209, 0.2713, 0.9373], ["O", "4b", 0.3251, 0.426, 0.4237], ["O", "4b", 0.4524, 0.1493, 0.7618]], "relaxed_in": "vdW-DF2", "starting_structure": "a measured one from the Crystallography Open Database", "before_relaxation": {"space_group": "Cm", "cell": {"a": 8.183, "b": 16.11, "c": 3.623, "beta": 101.36}, "sites": [["Ca", "4b", 0, 0.1138, 0], ["Ca", "4b", 0.124, 0.32, 0.3307], ["La", "2a", 0.3505, 0, 0.6651], ["B", "2a", 0.7419, 0, 0.3761], ["B", "4b", 0.3127, 0.1954, 0.7531], ["O", "2a", 0.1752, 0, 0.0811], ["O", "2a", 0.5707, 0, 0.2791], ["O", "4b", 0.1591, 0.1699, 0.5582], ["O", "4b", 0.3238, 0.2703, 0.9421], ["O", "4b", 0.3274, 0.4256, 0.4252], ["O", "4b", 0.454, 0.1478, 0.7587]]}}, "measured": ["Measured at an unlisted temperature: a = 8.183 Å, b = 16.110 Å, c = 3.623 Å and β = 101.36° (Zhurnal Neorganicheskoi Khimii 48, 5, 2003; COD 1510887). The relaxed volume is 4.6% larger. In the measured cell, the relaxed fractional coordinates put every atom within 0.05 Å of its measured place."], "notes_on_the_results": {"notes": ["Relaxed Ca₄LaO(BO₃)₃: space group Cm, 18 atoms in the primitive cell, 13.61 Å³ per atom, 3.33 g/cm³", "Neighbours: Ca1 has 6 O at 2.34 to 2.46 Å [CaO₆ octahedron, angles 80 to 99°]. Ca2 has 8 O (6 at 2.37 to 2.58 and 2 at 3.01 to 3.06 Å). La has 6 O at 2.35 to 2.58 Å [LaO₆ octahedron, angles 75 to 104°; 2 more O at 3.22 Å]. B1 and B2 have 3 O at 1.39 to 1.40 Å. O1 has 2 Ca at 2.34 Å and 2 La at 2.35 and 2.38 Å. O2 has 1 B at 1.40 Å, 2 La at 2.49 and 2.58 Å and 2 Ca at 3.01 Å. O3 and O5 have 1 B at 1.39 Å and 3 Ca at 2.37 to 2.57 Å. O4 has 1 B at 1.39 Å and 4 Ca (3 at 2.37 to 2.58 and 1 at 3.06 Å). O6 has 1 B at 1.40 Å, 2 Ca at 2.38 and 2.40 Å and 1 La at 2.58 Å. The shortest Ca–B distance is 2.79 Å, Ca–Ca 3.66 Å, La–La 3.68 Å and Ca–La 3.88 Å.", "Formation energy: −3.322 eV per atom, from fcc Ca (space group Fm-3m), double hcp La (space group P6_3/mmc), α-rhombohedral B (space group R-3m) and O₂ molecules.", "Magnetism: no moments survive from a start with parallel spins.", "Band gap (vdW-DF2): 4.16 eV, direct, at Γ."]}, "run_times": {"this_calculation": ["VASP, vdW-DF2 single point, 2 runs (18 atoms): 72 s (20 k-points, spin-polarised, light settings) and 1.9 min (84 k-points) on 32 vCPUs.", "The learned potential PET-OMat, finite-difference Hessian to precondition DFT's relaxation (18 atoms): 15 s on 4 vCPUs (AMD EPYC).", "VASP, vdW-DF2 relaxation (18 atoms, 20 k-points, 5 steps): 3.1 min on 32 vCPUs (AMD EPYC).", "VASP, vdW-DF2 single point with band energies (18 atoms, 40 k-points, bands at 99 k-points): 3.2 min on 32 vCPUs (AMD EPYC).", "Together these used 5.0 vCPU-hours."]}}